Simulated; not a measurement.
{"formula": "Dy4BIBr4", "space_group": "C2/m", "property": "electric field gradients and quadrupole couplings", "method": {"name": "r²SCAN+rVV10", "program": "our DFT code", "known_error": "In our tests on 74 crystals, 83 quadrupole couplings of various elements lay typically 10% from the measured ones, and within 25% four times in five, though small ones can be far off."}, "notes": ["The gradients are for atoms at rest. Vzz is the tensor's principal value of largest size. A coupling is the size of eQVzz/h, for the isotope's tabulated quadrupole moment Q (Stone, IAEA, INDC(NDS)-0833, 2021). A site's number counts its element's sites in the structure's order.", "Spin–orbit coupling is left out, which can move the gradients at and beside I. In our tests it moved some heavy elements' by next to nothing, and Bi's in Bi₂Se₃ by over half.", "In our tests on five metals of lanthanides with 4f in the core, each relaxed in both codes, our DFT code's and VASP's gradients at atoms other than the lanthanide and Pt differed by up to a quarter, and small ones and their asymmetries by more.", "Any hyperfine field from the 4f moments of Dy is left out.", "The remaining notes are on the crystal's structure and ground state.", "Dy is calculated as trivalent, with its 4f electrons held in the core, so their moment and levels are left out. Its PAW file is pslibrary's, regenerated with an added f projector that was set by agreement with VASP.", "The ground state's values with spin–orbit coupling are our DFT code's without it, plus the changes that VASP finds in r²SCAN, since our DFT code can't add it with our PAW files that hold 4f electrons in the core."], "caution": "Some of these results are doubtful; see the notes after them.", "values": {"sites": {"Dy1": {"Vzz_1e21_V_per_m2": null}, "Dy2": {"Vzz_1e21_V_per_m2": null}, "B": {"Vzz_1e21_V_per_m2": -0.11, "asymmetry": 0.95, "isotope": "11B", "quadrupole_coupling_size_MHz": 0.111, "highest_NQR_line_MHz": 0.064}, "I": {"Vzz_1e21_V_per_m2": -18.2, "asymmetry": 0.75, "isotope": "127I", "quadrupole_coupling_size_MHz": 304, "highest_NQR_line_MHz": 83.7}, "Br1": {"Vzz_1e21_V_per_m2": 5.11, "asymmetry": 0.13, "Vzz_axis": "along a (towards a neighbouring Dy)", "isotope": "79Br", "quadrupole_coupling_size_MHz": 38.1, "highest_NQR_line_MHz": 19.1}, "Br2": {"Vzz_1e21_V_per_m2": 2.64, "asymmetry": 0.79, "Vzz_axis": "at 45° to its shortest bond (to Dy)", "isotope": "79Br", "quadrupole_coupling_size_MHz": 19.7, "highest_NQR_line_MHz": 10.8}}}, "structure": {"cell": {"a": 17.484, "b": 3.92, "c": 8.379, "beta": 104.39}, "sites": [["Dy", "4i", 0.1464, 0, 0.0753], ["Dy", "4i", 0.5018, 0, 0.2007], ["B", "2a", 0, 0, 0], ["I", "2c", 0, 0, 0.5], ["Br", "4i", 0.3288, 0, 0.1636], ["Br", "4i", 0.3276, 0, 0.6683]], "relaxed_in": "r²SCAN+rVV10", "starting_structure": "a calculated one from the Open Quantum Materials Database"}, "ground_state": {"method": "r²SCAN+rVV10", "program": "our DFT code", "energy_above_hull_meV_per_atom": 2, "magnetic_order_without_4f_moments": "none"}, "notes_on_the_results": {"notes": ["In 10²¹ V/m², Vzz comes out as −10.5 (asymmetry 0.21) at Dy1 and +14.3 (asymmetry 0.57) at Dy2. That isn't given as a value, since the 4f electrons are frozen as a round shell, which leaves out their own gradient.", "By Löwdin's projections, Br1's p orbital along the axis of Vzz holds 1.74 electrons, and the two across it 1.79 each on average; Br2's p orbital along the axis of Vzz holds 1.76 electrons, and the two across it 1.78 each on average. These counts move charge from anions to cations, so they compare only between sites with like neighbours, and to about 0.03 electron. In our tests an imbalance of under 0.2 electron followed the gradient poorly.", "At B and I, a coarser mesh of k-points may change the gradient by up to a quarter, or by 0.04 × 10²¹ V/m² where it is small.", "Where the asymmetry is near 1, Vzz's sign and axis say little.", "The remaining notes are on the crystal's structure and ground state.", "Dy is really divalent in salts such as its diiodide, but is held trivalent here. This crystal's salt-forming anions can't take three electrons from each Dy, so it may really hold Dy²⁺, with another gap, volume and energy, or lie above a mixture that does."]}, "run_times": {"this_property": ["Our DFT code, r²SCAN+rVV10 single point with electric field gradients, 2 runs (10 atoms): 35 s (756 k-points) and 55 s (1,470 k-points) on 16 vCPUs (Intel Xeon).", "Our DFT code, r²SCAN+rVV10 single point (10 atoms, 405 k-points): 26 s on 16 vCPUs (Intel Xeon).", "Together these used 31 vCPU-minutes."]}}